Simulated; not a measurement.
{"formula": "Zr6O11", "space_group": "Pmm2", "property": "second-order optical susceptibility", "method": {"name": "r²SCAN perturbation theory to third order, for the electrons at low frequency with the ions held", "program": "The DFT code, with our own scripts for the figures over directions", "known_error": "In our tests on CdTe, ZnGeP₂, GaAs and ZnO, whose gaps in r²SCAN are under 1.5 eV, the largest entries were 1.2, 1.2, 1.35 and 3.2 times those measured with infrared light (ZnO's by Zu et al., arXiv:2304.14532), and a smaller entry was far rougher."}, "notes": ["The response has local fields but no excitons, and keeps r²SCAN's own gap, which is about 0.8 eV on its k-mesh, though a mesh can miss the band edges.", "d is half of χ⁽²⁾, in Voigt's notation with x, y and z along a, b and c. Symmetry, and Kleinman's at low frequency, gives the entries that aren't listed, and all change sign in the inverted crystal.", "A powder's d is Kurtz and Perry's root mean square over orientations, which ignores phase matching. The largest d is a size, without its sign.", "Miller's ratio is the powder's d over the cube of the mean linear susceptibility."], "caution": "The crystal's structure or ground state is in some doubt; see the notes after the results.", "values": {"powder_d_pm_per_V": 20.8, "largest_d_with_pump_and_harmonic_polarised_alike_pm_per_V": 29.3, "light_polarised_for_that_d": "at θ = 54° from z and φ = 0° from x", "d_pm_per_V": {"d31": -25.1, "d32": 24.0, "d33": -1.15}, "refractive_indices_for_light_polarised": {"along a": 2.667, "along b": 2.723, "along c": 2.313}, "miller_ratio_pm_per_V": 0.117}, "structure": {"cell": {"a": 3.587, "b": 3.604, "c": 15.612}, "sites": [["Zr", "1a", 0, 0, 0], ["Zr", "1a", 0, 0, 0.3313], ["Zr", "1a", 0, 0, 0.6645], ["Zr", "1d", 0.5, 0.5, 0.1665], ["Zr", "1d", 0.5, 0.5, 0.4969], ["Zr", "1d", 0.5, 0.5, 0.8319], ["O", "1b", 0, 0.5, 0.0655], ["O", "1b", 0, 0.5, 0.2337], ["O", "1b", 0, 0.5, 0.3972], ["O", "1b", 0, 0.5, 0.5641], ["O", "1b", 0, 0.5, 0.7311], ["O", "1b", 0, 0.5, 0.8984], ["O", "1c", 0.5, 0, 0.1046], ["O", "1c", 0.5, 0, 0.4311], ["O", "1c", 0.5, 0, 0.5989], ["O", "1c", 0.5, 0, 0.7669], ["O", "1c", 0.5, 0, 0.9351]], "relaxed_in": "r²SCAN", "starting_structure": "a calculated one from the Alexandria database"}, "ground_state": {"method": "r²SCAN", "program": "dft", "energy_above_hull_meV_per_atom": 82, "magnetic_order": "none"}, "notes_on_the_results": {"notes": ["The remaining notes are on the crystal's structure and ground state.", "Learned potentials relaxed some other structures of this formula and put them higher, and DFT didn't calculate them, so one may still be lower.", "At its size, the gap in r²SCAN is typically 20 to 40% too narrow, by our tests, and can be under half the real one."]}, "run_times": {"this_property": ["r²SCAN DFPT Raman tensors and χ⁽²⁾ with their ground state (17 atoms, 98 k-points, 363-point k-mesh for the density and further k-points of its own for the field's response): 8.2 min on 16 vCPUs (AMD EPYC)."]}}